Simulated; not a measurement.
{"material": "amorphous SiO₂/largely crystalline HfO₂ with an oxide layer of 50% Nb and 50% Ta", "family": "dipole layers between amorphous silica and largely crystalline hafnia", "design": {"dopant": "Nb", "codopant": "Ta", "share": 50}, "added_cations_1e14_per_cm2": {"Nb": 3.63, "Ta": 3.63}, "method": "Learned potentials made this structure. NEP89 quenched the two films, and PET-MAD relaxed them, and then, with every mass set to 25 u, melted the middle of the stack at 5000 K, held it at 3200 K for 4.5 ps, cooled it to 1400 K in 9 ps and then to 100 K, and relaxed it. r²SCAN at 500 eV (PAW, Γ point, dipole correction) then relaxed it for up to 12 steps, towards 0.12 eV/Å. Atoms tagged 0 stayed where the potentials put them, and those tagged 2 moved as one body. The undoped stacks' and crystalline oxides' values were calculated beforehand in the DFT code, with the same PAW files. A threshold shift is the vacuum step of a blank, which is the same stack with a layer of HfO₂, less this stack's.", "check_against_measurements": "This method missed its check: for six elements, differences between mean shifts were 0.32 V off, where 0.25 was allowed and predicting no change gives 0.44. That supports a large change's direction, and not its size. The other quantities are unchecked. No measured shift was compared for Nb.", "limits": "There is no silicon channel, gate metal or fixed charge, and the layer was put at the interface by hand. The potentials have no explicit long-range electrostatics. PET-MAD's energies favour large dipoles more than r²SCAN's do, so it probably exaggerates differences between layers. The slab's free faces can set its gap. The melt's height is fixed by an assumed volume for each oxide, which the added thickness mostly repeats.", "note": "This is one small glass. Its step scatters from glass to glass by 0.6 to 1.2 V, depending on the layer, so only the mean of many is a prediction. A state's shares are as the DFT code divides it among the atoms, and another division would give other shares.", "zero_of_the_shifts": "The blank only adds HfO₂ to HfO₂, which should shift nothing, yet its vacuum step lies 0.26 ± 0.05 V from that of the stack with no layer, for an unknown cause. So the zero of these shifts is unsure by about that much, and those from the blank were mostly more negative than the measured ones. This layer's mean shift is negative from the blank and positive from the stack with no layer, so the calculation doesn't show which way it moves a threshold.", "threshold_shift_of_all_cells_V": {"mean": -0.201, "standard_error": 0.067, "cells": 128, "mean_from_the_stack_with_no_layer": 0.063}, "r2SCAN": {"vacuum_step_hafnia_less_silica_eV": -2.254, "slab_gap_eV": 1.855, "highest_filled_state_shares": {"O": 0.93, "Si": 0.07, "Hf": 0.0, "Ta": 0.0, "Nb": 0.0}, "lowest_empty_state_shares": {"O": 0.37, "Si": 0.0, "Hf": 0.43, "Ta": 0.02, "Nb": 0.17}, "threshold_shift_V": 0.885, "largest_force_left_eV_per_angstrom": 0.074, "dopants": {"Nb": {"effective_coordination_number": 4.57, "oxygen_bond_angstrom": 1.915, "share_of_its_oxygens_on_Si": 0.17, "share_of_its_oxygens_on_Hf": 0.67}, "Ta": {"effective_coordination_number": 4.69, "oxygen_bond_angstrom": 1.916, "share_of_its_oxygens_on_Si": 0.32, "share_of_its_oxygens_on_Hf": 0.63}}, "Si_O_Si_bridges": 43, "oxygens_on_one_Si": 10, "O_O_bonds": 0}, "structure_from_the_learned_potentials": {"cell_angstrom": [10.5, 10.5, 30.0], "elements": "O O Si O O O O Si Si O O Si O O O Si O O Si Si Si O O Si O O O Si O O Si Si O O O O O Si Si O O O Si Si O O Si O O Si O O O O O O O O O Si O Si Si O O O O Si Si O O Si Hf O O O Hf Hf O O O Hf O Hf O Hf Hf O O Hf Hf O O O O Hf O O O O Hf Hf O Hf Hf O O O O O O O O O Hf Hf Hf Hf O O O O O Hf O O Hf O O O O Hf O O O Hf Hf O O O Hf O O O O O Ta O O O Ta O O O O Nb Ta O Ta Nb O O O O O O O O O Nb O Nb", "tags": "1000101110101100011011011111001100111011010100010001010111100101000010001122121211112122222221222112121221121122111212221221111111121222112212211111111111111111111111111111", "positions_angstrom": [[6.916, 4.055, 11.741], [0.514, 7.755, 8.124], [7.578, 5.099, 6.162], [5.448, 2.96, 7.517], [9.117, 1.943, 15.521], [6.96, 9.418, 5.945], [9.783, 8.294, 11.518], [6.41, 2.534, 11.526], [2.939, 0.337, 9.667], [1.35, 4.02, 5.578], [9.417, 7.376, 13.891], [0.034, 3.964, 6.562], [1.695, 0.748, 10.597], [7.072, 2.109, 10.083], [3.249, 5.728, 5.808], [6.077, 6.374, 8.416], [7.47, 6.648, 5.589], [9.821, 6.25, 9.763], [1.021, 1.955, 11.508], [3.808, 7.034, 6.572], [3.665, 3.729, 11.24], [4.786, 2.779, 11.982], [5.039, 7.69, 5.744], [2.911, 7.468, 15.387], [10.091, 4.21, 14.321], [10.06, 2.377, 11.209], [2.21, 3.091, 11.287], [7.032, 5.639, 11.468], [6.71, 7.757, 7.849], [0.316, 5.029, 7.754], [7.82, 0.775, 9.417], [4.112, 9.107, 11.756], [4.504, 6.445, 7.946], [2.979, 3.756, 7.649], [6.737, 1.247, 12.491], [4.114, 10.134, 10.523], [8.58, 5.95, 11.833], [4.164, 3.02, 8.473], [9.898, 6.7, 11.291], [8.152, 9.568, 13.132], [4.05, 3.232, 5.326], [1.951, 6.134, 9.641], [5.555, 2.891, 5.91], [9.59, 8.814, 13.054], [9.461, 0.794, 8.756], [3.743, 1.508, 8.882], [9.966, 0.881, 7.227], [7.696, 10.164, 10.606], [0.534, 10.145, 6.914], [2.902, 4.169, 6.058], [2.411, 9.718, 8.654], [6.396, 6.164, 10.04], [6.595, 4.036, 5.398], [6.257, 6.443, 12.699], [0.008, 2.388, 6.95], [2.217, 8.913, 15.714], [5.695, 9.21, 12.226], [3.416, 5.245, 11.797], [3.354, 7.718, 11.296], [0.559, 6.25, 8.765], [9.084, 4.483, 5.997], [7.04, 10.173, 12.103], [1.488, 8.949, 7.568], [4.378, 3.914, 9.788], [8.576, 0.774, 6.417], [6.12, 1.372, 5.735], [6.996, 5.216, 7.698], [7.029, 0.372, 6.671], [2.414, 6.388, 11.192], [2.605, 8.134, 6.682], [6.599, 0.377, 8.296], [6.583, 7.89, 6.225], [4.72, 2.59, 18.061], [7.758, 3.886, 19.258], [6.491, 5.566, 24.666], [1.572, 0.318, 22.86], [9.199, 3.633, 20.541], [2.683, 9.064, 23.142], [7.28, 9.473, 18.168], [9.349, 3.816, 22.662], [0.337, 6.405, 20.296], [4.803, 7.53, 20.628], [0.029, 8.132, 18.461], [3.939, 3.144, 14.99], [4.049, 2.068, 24.631], [10.393, 5.96, 18.204], [0.097, 0.314, 24.248], [4.102, 0.318, 22.666], [9.298, 2.067, 24.622], [2.686, 2.067, 23.151], [7.933, 5.565, 23.139], [9.296, 5.57, 24.618], [6.493, 9.06, 24.667], [8.357, 6.664, 18.834], [1.24, 2.066, 24.675], [5.348, 0.312, 24.252], [4.1, 3.814, 22.667], [0.285, 9.005, 20.882], [0.213, 2.228, 20.727], [6.819, 3.813, 22.86], [1.692, 7.866, 19.781], [5.346, 7.312, 24.245], [5.429, 4.387, 18.621], [5.347, 3.814, 24.252], [7.935, 2.064, 23.144], [8.388, 5.582, 21.056], [2.954, 3.809, 19.165], [1.57, 3.816, 22.861], [6.955, 1.653, 18.107], [5.288, 9.463, 20.099], [9.347, 7.314, 22.655], [6.819, 0.314, 22.857], [2.432, 9.387, 18.595], [10.488, 4.141, 19.111], [3.719, 5.567, 18.14], [0.094, 3.815, 24.25], [9.239, 7.534, 20.53], [2.683, 5.567, 23.145], [1.239, 5.568, 24.669], [9.351, 0.319, 22.66], [3.657, 3.926, 16.798], [4.097, 7.313, 22.661], [6.492, 2.062, 24.671], [0.737, 9.733, 17.244], [5.088, 1.362, 19.766], [8.196, 1.635, 20.75], [9.984, 0.347, 20.656], [2.516, 1.366, 20.729], [3.433, 1.21, 14.608], [3.001, 8.99, 21.002], [0.38, 9.522, 13.629], [0.094, 7.315, 24.242], [8.18, 9.377, 20.801], [1.566, 7.316, 22.85], [4.049, 9.063, 24.617], [7.933, 9.064, 23.137], [6.852, 0.28, 19.653], [5.354, 2.169, 16.157], [6.817, 7.314, 22.849], [1.241, 9.062, 24.667], [1.487, 2.548, 19.036], [9.298, 9.066, 24.612], [4.048, 5.568, 24.622], [3.216, 6.503, 20.094], [0.152, 0.54, 18.699], [5.921, 5.888, 21.023], [2.032, 0.062, 14.118], [9.794, 6.031, 16.321], [7.048, 0.077, 15.635], [2.025, 3.469, 14.672], [5.535, 6.553, 14.408], [6.738, 7.524, 15.539], [7.432, 3.917, 16.305], [5.423, 6.858, 18.764], [9.49, 9.224, 16.308], [0.462, 2.609, 15.346], [3.533, 0.127, 19.834], [1.184, 1.469, 13.132], [7.641, 9.076, 16.385], [7.391, 2.184, 16.299], [0.9, 6.322, 11.97], [3.944, 6.731, 16.402], [5.118, 4.778, 14.544], [0.811, 3.016, 17.066], [1.029, 0.719, 15.785], [1.729, 6.456, 14.885], [3.123, 9.676, 12.895], [3.074, 1.286, 18.224], [3.977, 7.556, 14.106], [10.436, 5.97, 14.618], [1.808, 6.362, 18.008], [6.827, 5.505, 19.437]]}, "structure_after_r2SCAN": {"cell_angstrom": [10.5, 10.5, 30.0], "elements": "O O Si O O O O Si Si O O Si O O O Si O O Si Si Si O O Si O O O Si O O Si Si O O O O O Si Si O O O Si Si O O Si O O Si O O O O O O O O O Si O Si Si O O O O Si Si O O Si Hf O O O Hf Hf O O O Hf O Hf O Hf Hf O O Hf Hf O O O O Hf O O O O Hf Hf O Hf Hf O O O O O O O O O Hf Hf Hf Hf O O O O O Hf O O Hf O O O O Hf O O O Hf Hf O O O Hf O O O O O Ta O O O Ta O O O O Nb Ta O Ta Nb O O O O O O O O O Nb O Nb", "tags": "1000101110101100011011011111001100111011010100010001010111100101000010001122121211112122222221222112121221121122111212221221111111121222112212211111111111111111111111111111", "positions_angstrom": [[6.931, 4.076, 11.743], [0.514, 7.755, 8.124], [7.578, 5.099, 6.162], [5.448, 2.96, 7.517], [9.232, 2.151, 15.239], [6.96, 9.418, 5.945], [9.837, 8.331, 11.411], [6.425, 2.556, 11.517], [2.987, 0.311, 9.674], [1.35, 4.02, 5.578], [9.599, 7.43, 13.782], [0.034, 3.964, 6.562], [1.81, 0.72, 10.694], [7.066, 2.126, 10.07], [3.249, 5.728, 5.808], [6.077, 6.374, 8.416], [7.47, 6.648, 5.589], [9.824, 6.225, 9.756], [1.042, 1.96, 11.485], [3.808, 7.034, 6.572], [3.665, 3.745, 11.225], [4.793, 2.823, 12.007], [5.039, 7.69, 5.744], [3.096, 7.591, 15.226], [10.181, 4.272, 14.037], [10.076, 2.288, 11.176], [2.208, 3.122, 11.251], [7.053, 5.657, 11.45], [6.71, 7.757, 7.849], [0.316, 5.029, 7.754], [7.832, 0.796, 9.402], [4.204, 9.123, 11.746], [4.504, 6.445, 7.946], [2.979, 3.756, 7.649], [6.76, 1.269, 12.481], [4.198, 10.072, 10.451], [8.599, 5.974, 11.821], [4.164, 3.02, 8.473], [9.899, 6.727, 11.262], [8.266, 9.618, 13.089], [4.05, 3.232, 5.326], [1.953, 6.171, 9.65], [5.555, 2.891, 5.91], [9.706, 8.868, 12.952], [9.461, 0.794, 8.756], [3.743, 1.508, 8.882], [9.966, 0.881, 7.227], [7.742, 10.189, 10.588], [0.534, 10.145, 6.914], [2.902, 4.169, 6.058], [2.411, 9.718, 8.654], [6.397, 6.166, 10.032], [6.595, 4.036, 5.398], [6.324, 6.516, 12.65], [0.008, 2.388, 6.95], [2.388, 9.023, 15.593], [5.791, 9.221, 12.198], [3.424, 5.265, 11.778], [3.35, 7.758, 11.354], [0.559, 6.25, 8.765], [9.084, 4.483, 5.997], [7.113, 10.205, 12.084], [1.488, 8.949, 7.568], [4.4, 3.913, 9.786], [8.576, 0.774, 6.417], [6.12, 1.372, 5.735], [6.996, 5.216, 7.698], [7.029, 0.372, 6.671], [2.436, 6.421, 11.19], [2.605, 8.134, 6.682], [6.599, 0.377, 8.296], [6.583, 7.89, 6.225], [4.879, 2.714, 17.871], [7.806, 3.949, 19.221], [6.698, 5.726, 24.486], [1.779, 0.478, 22.68], [9.38, 3.789, 20.354], [2.89, 9.225, 22.962], [7.493, 9.557, 18.077], [9.556, 3.977, 22.482], [0.496, 6.502, 20.15], [4.97, 7.664, 20.436], [0.114, 8.237, 18.387], [4.003, 3.302, 14.833], [4.255, 2.228, 24.451], [10.54, 6.096, 17.975], [0.303, 0.475, 24.068], [4.309, 0.479, 22.486], [9.504, 2.228, 24.442], [2.893, 2.228, 22.971], [8.14, 5.726, 22.959], [9.502, 5.731, 24.438], [6.699, 9.221, 24.487], [8.523, 6.721, 18.608], [1.446, 2.226, 24.495], [5.554, 0.472, 24.072], [4.306, 3.975, 22.487], [0.464, 9.148, 20.729], [0.402, 2.393, 20.506], [7.025, 3.974, 22.68], [1.847, 7.967, 19.664], [5.553, 7.473, 24.065], [5.526, 4.504, 18.493], [5.554, 3.974, 24.072], [8.141, 2.225, 22.964], [8.556, 5.742, 20.865], [3.034, 3.941, 18.989], [1.776, 3.976, 22.681], [7.185, 1.733, 17.94], [5.461, 9.606, 19.93], [9.553, 7.475, 22.475], [7.026, 0.474, 22.677], [2.567, 9.491, 18.44], [10.573, 4.256, 18.825], [3.832, 5.678, 18.008], [0.301, 3.976, 24.07], [9.412, 7.675, 20.308], [2.89, 5.728, 22.965], [1.445, 5.728, 24.489], [9.557, 0.48, 22.48], [3.756, 4.032, 16.649], [4.304, 7.473, 22.481], [6.698, 2.222, 24.491], [0.867, 9.814, 17.115], [5.259, 1.49, 19.547], [8.399, 1.78, 20.603], [10.192, 0.499, 20.498], [2.683, 1.457, 20.528], [3.424, 1.366, 14.639], [3.192, 9.119, 20.826], [0.521, 9.598, 13.449], [0.301, 7.475, 24.062], [8.362, 9.517, 20.663], [1.772, 7.476, 22.67], [4.256, 9.224, 24.437], [8.14, 9.225, 22.957], [7.033, 0.413, 19.507], [5.557, 2.376, 15.96], [7.024, 7.475, 22.67], [1.447, 9.223, 24.487], [1.597, 2.666, 18.756], [9.505, 9.226, 24.432], [4.254, 5.728, 24.442], [3.373, 6.601, 19.983], [0.312, 0.655, 18.532], [6.103, 6.05, 20.855], [2.124, 0.114, 14.088], [10.144, 6.046, 16.069], [7.224, 0.184, 15.56], [2.12, 3.77, 14.46], [5.683, 6.654, 14.39], [6.929, 7.6, 15.486], [7.672, 4.061, 16.408], [5.549, 6.976, 18.591], [9.653, 9.252, 16.167], [0.594, 2.687, 15.024], [3.697, 0.246, 19.624], [1.213, 1.603, 13.18], [7.81, 9.17, 16.283], [7.561, 2.346, 16.16], [0.907, 6.337, 11.975], [4.115, 6.827, 16.24], [5.286, 4.874, 14.495], [0.974, 3.042, 16.782], [1.043, 0.737, 15.678], [1.966, 6.596, 14.645], [3.288, 9.835, 12.866], [3.24, 1.413, 18.01], [4.196, 7.745, 13.999], [10.706, 5.991, 14.324], [1.966, 6.566, 17.862], [6.977, 5.615, 19.266]]}, "run_times": ["melt and quench of 2 cells with the learned potential PET-MAD, 64 runs (172 atoms): 2,566 to 5,999 s each on 4 vCPUs (AMD EPYC, Intel Xeon).", "r²SCAN relaxation, 128 runs (172 atoms): 135 to 1,030 s each on 16 vCPUs (AMD EPYC, Intel Xeon).", "HSE06 single point, 4 runs (172 atoms): 442 to 1,088 s each on 16 vCPUs (AMD EPYC, Intel Xeon)."]}